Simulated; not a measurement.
{"property": "core-level binding energies and their shifts (XPS)", "surface": "bare monoclinic HfO₂(001)", "species": "NF3 (nitrogen trifluoride), adsorbed whole. 1 of its F is bonded to 1 Hf of the surface.", "structure_from": "r²SCAN+rVV10 in our DFT code relaxed it, after a search with a learned potential. It's the lowest structure found in which the adsorbate stays whole, but the search also met a lower product of a reaction. In that functional it lies at -0.51 eV from the clean slab and the free adsorbate.", "series": ["Core levels after adsorption of fluorinating gases on bare monoclinic HfO₂(001), changing the gas", "Core levels after adsorption of the compounds MF3 on bare monoclinic HfO₂(001), changing the central atom M", "Core levels after adsorption of NF3 on monoclinic HfO₂(001), changing how the surface is ended"], "slab": "The slab was cut from the bulk crystal, with 4 trilayers, of which the lowest is held. Its back is bare and relaxed. Here its cell has 64 O, 32 Hf, N and 3 F in all, on 1.06 nm², which makes 0.95 of the added species per nm². The clean face is metastable, as a rearranged form of a slab of 96 atoms lies about 0.4 eV lower in r²SCAN+rVV10.", "definition": "A binding energy is the energy that takes one electron out of that atom's core shell, with the other electrons relaxed and the nuclei held, as in the main line of an X-ray photoelectron spectrum (XPS). It counts from the clean face's vacuum level, with the substrate's own lines held where they are on the clean face, as spectra are aligned in practice. A measured spectrum counts from the sample's Fermi level, and so lies several eV lower, so it's the distances between the lines here, the substrate's included, that compare with one. A shift is this line less the other, so that a positive one is a higher binding energy. Its initial-state part is the change in the depth of the shell's Kohn–Sham level without a hole, and its final-state part is the rest, which is negative where the hole is better screened. Satellites, multiplets and vibrations are left out.", "method": "Plane-wave PAW DFT in VASP 6.6.1, in r²SCAN, HSE06 and PBEsol, all on that one structure, with a cutoff of 450 eV, real-space projectors, Gaussian smearing of 0.05 eV, the Γ point, and the Coulomb kernel cut off across the vacuum. The PAW files are O, Hf_sv_GW, N_GW and F. Each energy is the difference of two self-consistent total energies, with and without the hole (ΔSCF). The hole is spherical and has no spin, and the rest of the core is frozen. The runs have no spin. The electron leaves the slab. Our own classical correction turns the thin slab, with a hole in every cell, into a thick solid with one hole. It treats the hole as a charge in a layered dielectric (after Komsa and Pasquarello, Phys. Rev. Lett. 110, 095505, 2013), whose permittivity is the slab's own answer to a field in r²SCAN. With a hole the bands' fillings are held, with few or no empty bands, so VASP's warnings of too few bands and of their order are expected. The energy is minimised until a step gains under 3 meV, or for at most 16 steps (twice, if those still gain over 30), in PBEsol from the ground state's orbitals, and then in each other functional from the last one's. That aims at the state which grows out of the ground state, though where the hole pulls an empty level down, electrons can drift into it. Charges are Bader's, from critic2, and count the hole's own. They're only a rough guide to a shift, since a hole makes its atom's basin swell, and the border between two atoms of one element moves easily. So a species' gain of Bader electrons overstates what the hole draws from the slab, most of all where its atom is bonded to the surface. A bond here is a distance within about 0.4 Å of the sum of two covalent radii.", "scale": "The calculation gives only differences, so each functional is made to match one measured line of each element, which no shift depends on: F 1s at 694.31 eV in HF gas (as given by Beach, 1985); N 1s at 405.52 eV in NH3 gas (as given by Jana and Herbert, 2023); Hf 4f7/2 at 14.2 eV from the Fermi level in hafnium (as given by the X-Ray Data Booklet), with HSE06 made to match r²SCAN on HfCl4 gas instead; O 1s at 539.9 eV in H2O gas (as given by Ozaki et al., 2016). ", "known_errors": "Our lab check was on OH, water and small molecules on oxides, half of them on TiO₂. r²SCAN missed 14 measured shifts between two lines of one element in one sample by 0.30 eV on average, or 11% of their mean size (HSE06 by 0.31 eV and PBEsol by 0.29 eV), and by 1.1 at most, and had the right sign in 14 of the 14 of 0.2 eV or more. It missed 4 distances between lines of unlike elements by 0.34 eV on average, or 0.16% (HSE06 by 0.26 eV and PBEsol by 0.53 eV), and by 0.5 at most. That met our own marks. It had no case like this one, with such a species on this sort of substrate, so these values' errors may be larger. A transition metal's own line in a compound is less sure: r²SCAN missed 6 measured shifts of Ti, Cr, Fe and Co between gases by 0.45 eV on average, or 18% (HSE06 by 0.30 eV). The scale of Hf is set in a metallic crystal, and carries over to other materials less well. On such scales r²SCAN's binding energies of gases were off from measurements by -0.1 to +0.1 eV for Sn, -1.2 to -0.3 eV for Ti, -1.1 to -0.3 eV for Cr, +0.3 to +0.4 eV for Fe and +0.2 to +0.9 eV for Co (at most 0.3%), and no other element was tested. A distance between such a line and another element's has that error too, and shifts between like compounds should be surer. On the molecules by which we chose the PAW files, r²SCAN's shifts differed on average from those of all-electron PySCF, whose whole core relaxes, by 0.03 eV for F (3%; 8 molecules; 0.01 eV in the final-state part alone), 0.04 eV for N (1%; 8 molecules; 0.02 eV in the final-state part alone), 0.04 eV for Hf (2%; 3 molecules; 0.25 eV in the final-state part alone) and 0.03 eV for O (2%; 8 molecules; 0.05 eV in the final-state part alone). In tests on a few insulators and semiconductors, a line moved by 0.03 eV on average and 0.16 at most with the holes twice as far apart, at the same coverage (21 holes, in PBEsol); by 0.03 eV on average and 0.10 at most with a thicker slab (9 holes, in PBEsol); by 0.01 eV on average and 0.08 at most with a finer k-mesh (15 holes, in PBEsol); by 0.03 eV on average and 0.13 at most with a cutoff of 600 eV and exact projectors (9 holes, in r²SCAN). Between our thin slabs of one compound, the distance of the substrate's own lines from each other varies by up to about 0.4 eV (0.7 in SrTiO₃). No shift of a surface species from a free molecule was checked against measurements, and such a one also has the error of the face's vacuum level. The lines are for this coverage, and include the field of the species in the other cells. In three PBEsol tests outside metals, a quarter of the coverage moved a line by 0.14 to 0.37 eV, or 14 to 27% of the species' change to the vacuum level. A line also depends on its structure: bonds 0.02 Å shorter moved one molecule's Hf 4f by 0.22 eV.", "substrate": {"about": "Its own lines are of a hole on one atom near the clean slab's middle, which is only 5 Å under its outermost atoms, moved by their initial-state shifts to the mean of that element's atoms there.", "binding_energy_eV": {"Hf 4f7/2": {"r²SCAN": 22.11, "HSE06": 22.1, "PBEsol": 21.76}, "O 1s": {"r²SCAN": 536.05, "HSE06": 536.04, "PBEsol": 536.18}}, "standard_deviation_of_those_atoms'_levels_in_r²SCAN_eV": {"Hf": 0.02, "O": 0.19}, "electronic_permittivity_in_the_slab's_middle_in_r²SCAN": 4.2, "change_of_the_vacuum_level_from_the_clean_face's_in_r²SCAN_eV": -0.53}, "lines": [{"line": "F 1s", "atom": "F1", "which_is": "F in NF3, bonded to N, and to Hf of the surface", "atoms_like_it_with_itself": 1, "bond_lengths_ang": {"N": [1.53], "surface Hf": [2.41]}, "height_over_the_clean_face's_outermost_heavy_atom_ang": 1.0, "rerun": "So r²SCAN and HSE06 were run again from r²SCAN's own ground state, which stops sooner, with less of that transfer, and those are the values here. Where a transfer is real, the first value may be the better one. PBEsol's correction for the images takes the new dipole too. At first r²SCAN gave 692.63 eV.", "doubt": "Its energy was slow to settle, probably as electrons drifted into a level that the hole pulls down. So every functional's value may include some or all of that transfer, and a measured line may be split, or lie higher. ", "binding_energy_eV": {"r²SCAN": 693.01, "HSE06": 693.12, "PBEsol": 692.84}, "shifts": [{"from": "free NF3's F bonded to N", "eV": {"r²SCAN": -1.78, "HSE06": -1.73, "PBEsol": -1.93}, "initial-state_part_in_r²SCAN_eV": 0.86, "final-state_part_in_r²SCAN_eV": -2.64}], "in_r²SCAN": {"bader_charge_without_and_with_the_hole_e": [-0.41, 0.08], "species'_gain_of_bader_electrons_with_the_hole": 0.33, "correction_for_the_hole's_images_already_included_eV": 3.19}}, {"line": "N 1s", "atom": "N2", "which_is": "N in NF3, bonded to 3 F", "atoms_like_it_with_itself": 1, "bond_lengths_ang": {"F": [1.34, 1.35, 1.53]}, "height_over_the_clean_face's_outermost_heavy_atom_ang": 1.8, "binding_energy_eV": {"r²SCAN": null, "HSE06": null, "PBEsol": null}}, {"line": "F 1s", "atom": "F3", "which_is": "F in NF3, bonded to N", "atoms_like_it_with_itself": 2, "bond_lengths_ang": {"N": [1.35]}, "height_over_the_clean_face's_outermost_heavy_atom_ang": 2.6, "doubt": "Its energy was slow to settle, probably as electrons drifted into a level that the hole pulls down. So every functional's value may include some or all of that transfer, and a measured line may be split, or lie higher. ", "binding_energy_eV": {"r²SCAN": 694.47, "HSE06": 694.75, "PBEsol": 694.34}, "shifts": [{"from": "free NF3's F bonded to N", "eV": {"r²SCAN": -0.33, "HSE06": -0.11, "PBEsol": -0.43}, "initial-state_part_in_r²SCAN_eV": 1.57, "final-state_part_in_r²SCAN_eV": -1.9}], "in_r²SCAN": {"bader_charge_without_and_with_the_hole_e": [-0.27, 0.22], "species'_gain_of_bader_electrons_with_the_hole": 0.34, "correction_for_the_hole's_images_already_included_eV": 3.35}}, {"line": "Hf 4f7/2", "atom": "Hf4", "which_is": "surface Hf bonded to 5 O, and to F of the species", "atoms_like_it_with_itself": 1, "bond_lengths_ang": {"O": [1.96, 2.0, 2.06, 2.11, 2.26], "species F": [2.41]}, "height_over_the_clean_face's_outermost_heavy_atom_ang": -0.9, "binding_energy_eV": {"r²SCAN": 22.23, "HSE06": 22.24, "PBEsol": 21.88}, "shifts": [{"from": "the substrate's own line", "eV": {"r²SCAN": 0.12, "HSE06": 0.14, "PBEsol": 0.13}, "initial-state_part_in_r²SCAN_eV": -0.06, "final-state_part_in_r²SCAN_eV": 0.18}], "in_r²SCAN": {"bader_charge_without_and_with_the_hole_e": [2.6, 2.74], "correction_for_the_hole's_images_already_included_eV": 2.87}}], "agreement_of_the_functionals": {"shifts_whose_sign_they_agree_on": 3, "shifts_whose_sign_they_disagree_on": 0, "their_mean_span": "0.18 eV, or 25% of the shifts' mean size"}, "clean_face's_top_atoms'_binding_energies_in_r²SCAN_eV": ["Hf bonded to 5 O, 0.9 Å deep: 22.14", "Hf bonded to 6 O, 1.1 Å deep: 21.97"], "structure": {"about": "In Å, with z along the outward normal. The atoms with lines are numbered, and the rest of the species and the slab's nearest atoms follow.", "cell_ang": [[10.179, 0.0, 0.0], [0.0, 10.368, 0.0], [0.0, 0.0, 23.0]], "atoms": ["F1 0.00 0.00 0.00", "N2 0.89 -0.92 0.84", "F3 1.53 0.01 1.58", "Hf4 0.92 1.24 -1.85", "F -0.04 -1.39 1.70", "O 2.18 2.53 -2.63", "O -0.29 2.57 -0.99", "O 0.13 -0.30 -2.98", "O 2.53 0.00 -1.28", "O -0.18 2.21 -3.57", "O -0.32 -2.72 -0.98", "Hf -1.45 -1.38 -2.07", "O -2.66 -0.02 -1.25", "Hf 1.28 3.37 -4.45", "O 2.89 -0.61 -3.99", "Hf -1.46 3.81 -2.09", "Hf -0.99 0.77 -4.80"]}, "run_times": ["the ground state of a slab in VASP, in PBEsol and then r²SCAN and then HSE06, with its answer to a field (100 atoms): 1,490 s on 16 vCPUs (AMD EPYC).", "a core hole of a slab in VASP, in PBEsol and then r²SCAN and then HSE06, 4 runs (100 atoms): 1,246 to 1,925 s each on 16 vCPUs (AMD EPYC, Intel Xeon).", "a core hole of a slab in VASP, in r²SCAN and then HSE06, 2 runs (100 atoms): 1,468 to 1,472 s each on 16 vCPUs (AMD EPYC)."]}